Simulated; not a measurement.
{"formula": "Ag2CdGeS4", "space_group": "Pmn2_1", "property": "vacancy", "of": {"defect": "S vacancy", "site": ["S", "2a", 0, 0.68, 0.319], "charge": 0}, "method": {"name": "r²SCAN supercell, relaxed in a fixed cell", "program": "dft", "known_error": "In 25 pure metals the vacancy's energy was 0.3 eV from the measured one on average and up to 1.1 eV off, and five vacancies other than O's in compounds with a gap were 0.2 to 1.1 eV too low; no alloy or metallic compound was checked, and of magnetic compounds only two oxides, whose O vacancies were 0.3 and 0.9 eV too high."}, "notes": ["It is in a supercell of 64 atoms that repeats every 12.5 Å.", "In the compound the chemical potential of S is at most its element's, and wherever it is lower, the vacancy costs less by as much.", "Only the neutral defect was calculated, though in a crystal with a gap a charged one may cost less.", "An element's sites are numbered in the order in which the structure lists them.", "The remaining notes are on the crystal's structure and ground state.", "r²SCAN puts Cu's and Ag's filled d levels too high, so such a compound's gap is typically 0.6 to 1.1 eV too narrow, and can close."], "structure": {"cell": {"a": 7.79, "b": 7.096, "c": 6.656}, "sites": [["Ag", "4b", 0.242, 0.1725, 0], ["Cd", "2a", 0, 0.3583, 0.4812], ["Ge", "2a", 0, 0.6734, 0.9847], ["S", "2a", 0, 0.3809, 0.8657], ["S", "2a", 0, 0.68, 0.319], ["S", "4b", 0.2317, 0.8308, 0.8778]], "relaxed_in": "r²SCAN", "starting_structure": "a calculated one from the Materials Project"}, "values": {"formation_energy_with_its_atom_put_in_its_element_eV": 1.84, "the_same_with_no_atom_moved_eV": 2.74, "element_as": "orthorhombic S₈ (space group Fddd)", "change_of_net_moment_muB": 0.0}, "ground_state": {"method": "r²SCAN", "program": "dft", "energy_above_hull_meV_per_atom": 0, "magnetic_order": "none"}, "notes_on_the_results": {"notes": ["Of the sites that DFT relaxed, the cheapest is S2.", "Relaxing moves the nearest atoms: 1 Ge by 0.44 Å inwards; 1 Cd by 0.12 Å inwards; 2 Ag by 0.92 Å inwards on average. The distances that shorten by 0.4 Å or more, to under 3.6 Å, are 1 Ag–Ag from 4.02 to 2.74 Å, 2 Ag–Cd from 3.89 to 3.00 Å and 2 Ag–Ge from 4.12 to 2.92 Å.", "The crystal's gap in r²SCAN is 1.08 eV, and the vacancy leaves no level deep in it, and no free electrons or holes. Its filled levels lie in the valence band or near it, so any electrons that it frees lie that low, which doesn't rule out a deep donor.", "A learned potential (PET-OMat) gave DFT its first guesses. It also pushed the atoms around this vacancy to look for other minima, and the lowest that it reached in that way led DFT to the form that counts. Such a search can miss a still lower one. Also relaxed: S1 from a pushed guess, 0.04 eV higher (its largest move is Ag's 0.78 Å and its shortest new contact is Ag–Ag at 2.78 Å); S2 from its first guess, 0.05 eV higher (its largest move is Cd's 0.70 Å and its shortest new contact is Cd–Ge at 2.84 Å); S1 from its first guess, 0.24 eV higher (its largest move is Cd's 0.57 Å and its shortest new contact is Cd–S at 3.47 Å); S3 from a pushed guess, 0.25 eV higher; S3 from its first guess, 0.43 eV higher."]}, "run_times": {"this_property": ["The learned potential PET-OMat, relaxations of a supercell with a vacancy (63 atoms, 3 defect positions): 67 s on 16 vCPUs (Intel Xeon).", "r²SCAN relaxation in a fixed cell, 10 runs (4 k-points): from 31 s (63 atoms, 6 steps) to 73 s (63 atoms, 16 steps) on 16 vCPUs (AMD EPYC), summing to 7.2 min.", "r²SCAN single point, 22 runs (63 atoms): from 21 s (4 k-points) to 48 s (4 k-points, spin-polarised) on 16 vCPUs (AMD EPYC), summing to 14 min.", "r²SCAN single point, 4 runs: from 12 s (16 atoms, 16 k-points) to 62 s (63 atoms, 4 k-points) on 4 vCPUs (AMD EPYC), summing to 2.6 min.", "Together these used 6.0 vCPU-hours.", "Its runs, timed or not, include those on the perfect crystal, but not any shared ones behind its element's energy."]}}